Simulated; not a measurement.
{"formula": "BaLaMnO4", "space_group": "Pnma", "property": "refractive index and optical absorption", "method": {"name": "r²SCAN+U by independent particles, moved to HSE06's gap, without excitons, local fields, phonons or spin–orbit coupling", "program": "dft", "known_error": "We have no test on magnets, and in our tests on 54 other crystals with direct gaps over 1.2 eV, it missed the refractive index measured below the gap by 3% on average."}, "notes": ["In a magnet one shift for all transitions is crude, and those within an ion's own shell, which colour many such crystals, are missing. r²SCAN+U misplaces the f levels of La, so the transitions from or to them are unreliable.", "The onsets share the error of HSE06's gap. In our tests on 44 magnetic insulators of 3d metals, HSE06 missed the measured gap, mostly an edge of absorption, by 0.7 eV on average, and was usually too wide.", "The remaining notes are on the crystal's structure and ground state.", "In our tests on oxides, the gap in r²SCAN with a U missed measured ones by 0.5 eV on average, and was about as often too wide as too narrow.", "r²SCAN+U can choose the wrong magnetic order, or give one to a crystal that really has none."], "caution": "The crystal's structure or ground state is in some doubt; see the notes after the results.", "structure": {"cell": {"a": 6.965, "b": 5.745, "c": 10.289}, "sites": [["Ba", "4c", 0.1559, 0.25, 0.4249], ["La", "4c", 0.0087, 0.25, 0.7911], ["Mn", "4c", 0.1683, 0.25, 0.0778], ["O", "4a", 0, 0, 0], ["O", "4c", 0.3453, 0.25, 0.9183], ["O", "8d", 0.2214, 0.5198, 0.6827]], "relaxed_in": "r²SCAN+U (U = 1.7 eV on Mn)", "starting_structure": "a guess, made by putting other elements into another crystal's structure, and relaxing or resizing it with learned potentials"}, "values": {"refractive_index_at_long_wavelengths": 2.08, "electronic_permittivity": 4.34, "refractive_index_at_589_nm": 2.14, "refractive_index_at_589_nm_by_polarisation": {"along a": 2.12, "along b": 2.17, "along c": 2.13}, "birefringence_at_long_wavelengths": 0.042, "birefringence_at_589_nm": 0.052, "abbe_number": 27, "onset_of_direct_absorption_at_1_per_μm_eV": 3.46, "onset_above_band_gap_eV": 0.06, "onset_of_direct_absorption_at_10_per_μm_eV": 4.37, "direct_absorption_at_589_nm_per_μm": 0, "efficiency_of_an_ideal_solar_cell_0.5_μm_thick_by_direct_absorption_percent": 0.8}, "ground_state": {"method": "r²SCAN+U", "program": "dft", "energy_above_hull_meV_per_atom": 0, "magnetic_order": "antiferromagnetic"}, "notes_on_the_results": {"notes": ["Every transition is moved up by 1.40 eV, which makes the least direct gap 3.43 eV, as in HSE06. The band gap in HSE06 is 3.40 eV, and without phonons nothing is absorbed between the two.", "The transition across r²SCAN+U's least direct gap, at Γ, is weak: its Kane energy 2|p|²/m is 0.04 eV, as a mean over polarisations (0.00 along a, 0.11 along b and 0.00 along c). That is summed over the 2 transitions within about 0.03 eV of the lowest. The first transition at that point whose mean Kane energy is 1 eV or more lies 2.61 eV higher.", "Some polarisation reaches 1 per μm at 3.43 eV, and at 3.56 eV all of them do, a spread of 0.13 eV. By axis, it is first reached at 3.56 eV along a, 3.43 eV along b and 3.52 eV along c.", "Up to 10 eV, the mean ε₂, smoothed by 0.1 eV, has peaks of 2.0 at 4.5 eV and 4.8 at 6.9 eV.", "The remaining notes are on the crystal's structure and ground state.", "In rougher runs, whose k-points may differ, another magnetic order lies only 1.7 meV per Mn above the one that is given, and has a gap in r²SCAN+U that is about 0.4 eV narrower."]}, "run_times": {"this_property": ["HSE06 single point with band energies (28 atoms, 18 k-points, bands at 8 k-points, spin-polarised): 71 s on 16 vCPUs (AMD EPYC).", "r²SCAN+U single point with independent-particle optics (28 atoms, 96 k-points, 48-point k-mesh for the optics, 295 bands, k·p interpolation between the k-points, spin-polarised): 3.0 min on 16 vCPUs (Intel Xeon).", "r²SCAN+U single point with independent-particle optics (28 atoms, 96 k-points, 1 k-point for the optics, 129 empty bands, spin-polarised): 1.8 min on 16 vCPUs (AMD EPYC).", "Together these used 95 vCPU-minutes."]}}